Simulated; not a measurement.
{"formula": "BaRuVO6", "space_group": "P312", "property": "phonon spectrum", "method": {"name": "harmonic phonons by finite displacements in r²SCAN", "program": "Our DFT code for the forces and phonopy 4.13 for the interpolation, with our own scripts for the force constants and sums", "known_error": "In our tests of r²SCAN, 11 of 136 crystals with a measured structure had an imaginary mode, and in 7 crystals whose lowest mode was at 20i to 73i cm⁻¹, VASP's lay within 9 cm⁻¹ of it."}, "notes": ["The force constants are from frozen waves at 6 distinct wavevectors, on a superlattice that is at least 10 Å across.", "Its magnetic state has less symmetry than its space group, as has any distortion that comes with it, which can split modes, and where it makes two kinds of one named point, the softer is listed.", "The LO–TO splitting is from Born charges and ε∞ found by perturbation theory in our DFT code with PBEsol+U, on the crystal as relaxed in PBEsol+U, with a U of 3.5 eV on Ru and 2.4 eV on V, so the longitudinal modes and the highest frequency are less sure than the rest.", "The zone's boundary is listed only where a wave doubles the cell.", "The dispersion's lines are in the reciprocal axes of the conventional cell, and run from Γ up to the wave that doubles the primitive cell. A point with * is interpolated, which is least sure for the lowest branches, and can make a real mode imaginary. At ζ = 0 the longitudinal modes have their shift for that direction. The moments make some equivalent directions unlike. Each line is only one of those, and its indices don't say which.", "A negative frequency is an imaginary one.", "The remaining notes are on the crystal's structure and ground state.", "r²SCAN can choose the wrong magnetic order, or give one to a crystal that really has none."], "caution": "Some of these results are doubtful; see the notes after them.", "values": {"has_imaginary_modes": true, "most_imaginary_frequency_cm-1": -132, "most_imaginary_at": "Γ", "highest_frequency_cm-1": 700, "optical_frequencies_at_gamma_cm-1": [-132, 92, 92, 112, 174, 180, 228, 250, 273, 277, 342, 343, 387, 392, 457, 460, 461, 528, 530, 589, 628, 632, 682, 695], "frequencies_at_zone_boundary_cm-1": {"A": [-119, 62, 62, 72, 72, 101, 144, 163, 169, 232, 238, 275, 279, 343, 344, 392, 397, 468, 468, 475, 534, 536, 616, 620, 673, 680, 694], "L": [-13, 52, 77, 98, 108, 130, 161, 175, 194, 209, 236, 265, 271, 330, 349, 387, 443, 470, 482, 528, 556, 576, 605, 629, 646, 657, 693], "M": [34, 52, 70, 85, 120, 129, 155, 171, 204, 216, 234, 258, 273, 327, 341, 390, 453, 458, 477, 534, 543, 565, 621, 633, 655, 670, 700]}, "dispersion_cm-1": {"(ζ, 0, 0)": {"ζ = 0": [-132, 0, 0, 0, 92, 98, 112, 175, 181, 228, 250, 276, 323, 342, 353, 391, 457, 460, 461, 524, 530, 589, 628, 631, 651, 682, 695], "ζ = 1/4*": [-80, 37, 62, 76, 78, 111, 147, 174, 198, 220, 241, 254, 307, 336, 341, 390, 452, 459, 472, 529, 532, 581, 623, 632, 662, 672, 697], "ζ = 1/2": [34, 52, 70, 85, 120, 129, 155, 171, 204, 216, 234, 258, 273, 327, 341, 390, 453, 458, 477, 534, 543, 565, 621, 633, 655, 670, 700]}, "(ζ, ζ, 0)": {"ζ = 0": [-132, 0, 0, 0, 92, 98, 112, 175, 181, 228, 250, 274, 324, 342, 355, 388, 457, 460, 461, 524, 529, 589, 628, 631, 652, 682, 695], "ζ = 1/3*": [59, 61, 104, 105, 113, 124, 186, 193, 198, 216, 239, 254, 272, 304, 354, 385, 442, 455, 461, 530, 551, 558, 627, 639, 657, 663, 695], "ζ = 1/2": [34, 52, 70, 85, 120, 129, 155, 171, 204, 216, 234, 258, 273, 327, 341, 390, 453, 458, 477, 534, 543, 565, 621, 633, 655, 670, 700]}, "(0, 0, ζ)": {"ζ = 0": [-121, 0, 0, 0, 92, 92, 146, 174, 180, 237, 250, 273, 277, 342, 343, 387, 392, 460, 460, 473, 528, 530, 628, 632, 665, 682, 695], "ζ = 1/4*": [-120, 36, 38, 66, 85, 86, 147, 169, 175, 233, 246, 274, 278, 342, 344, 390, 394, 463, 465, 474, 530, 533, 622, 626, 669, 681, 694], "ζ = 1/2": [-119, 62, 62, 72, 72, 101, 144, 163, 169, 232, 238, 275, 279, 343, 344, 392, 397, 468, 468, 475, 534, 536, 616, 620, 673, 680, 694]}}, "density_of_states": {"bin_width_cm-1": 40, "percent_of_modes": [2, 8, 8, 3, 9, 8, 6, 4, 6, 4, 0, 11, 1, 7, 3, 7, 7, 4], "percent_imaginary": 2.1}, "mean_frequency_cm-1": null, "zero_point_energy_meV_per_atom": null, "vibrational_entropy_J_per_K_mol_atoms": null, "isochoric_heat_capacity_J_per_K_mol_atoms": null}, "structure": {"cell": {"a": 5.124, "c": 5.697}, "sites": [["Ba", "1a", 0, 0, 0], ["Ru", "1d", "1/3", "2/3", 0.5], ["V", "1f", "2/3", "1/3", 0.5], ["O", "6l", 0.3969, 0.009, 0.312]], "relaxed_in": "r²SCAN", "starting_structure": "a calculated one from the Alexandria database"}, "ground_state": {"method": "r²SCAN", "program": "our DFT code", "energy_above_hull_meV_per_atom": 83, "magnetic_order": "antiferromagnetic"}, "notes_on_the_results": {"notes": ["There are imaginary modes at 4 of the 6 wavevectors that were calculated. The lowest calculated mode is 132i cm⁻¹ at Γ. It has 54% of its kinetic energy on V and 39% on Ru, and moves the atoms mostly along c. V moves furthest. So the crystal would distort at 0 K, unless zero-point motion prevents it. Heat can make such a structure stable, which harmonic phonons can't show.", "The optical frequencies at Γ are without the shift of the longitudinal modes, which takes none above the highest.", "The sums over the modes don't count as values, since they need every mode to be real. With every imaginary mode, which is 2.1% of all, taken as a real one of the same size, the sums over the zone give a mean frequency of 346 cm⁻¹, a zero-point energy of 64.4 meV per atom, and at 298 K an entropy of 22.3 and a heat capacity of 19.1 J/(K·mol of atoms). The lowest gap in the spectrum runs from 359 to 383 cm⁻¹.", "The forces are those of its calculated antiferromagnetic order at 0 K.", "The remaining notes are on the crystal's structure and ground state.", "A non-collinear magnetic order, of which none was calculated, is likely to be lower.", "Without a U, the gap in r²SCAN of a compound with moments on an open d shell can be several times too narrow.", "The ground state leaves out spin–orbit coupling, which is strong on Ru, and can change or remove the moments, and with them the order and any gap."]}, "run_times": {"this_property": ["Our DFT code, r²SCAN single point, 128 runs (spin-polarised): from 15 s (18 atoms, 96 k-points) to 96 s (36 atoms, 48 k-points) on 16 vCPUs (Intel Xeon), summing to 92 min.", "Our DFT code, PBEsol+U single point (18 atoms, 36 k-points, spin-polarised): 23 s on 4 vCPUs (Intel Xeon).", "Our DFT code, PBEsol+U single point (18 atoms, 150 k-points, spin-polarised): 25 s on 16 vCPUs (Intel Xeon).", "Our DFT code, PBEsol+U relaxation (18 atoms, 36 k-points, spin-polarised, 5 steps): 23 s on 16 vCPUs (Intel Xeon).", "Our DFT code, PBEsol+U single point with band energies, 3 runs (18 atoms, 150 k-points, spin-polarised): from 39 s (bands at 71 k-points) to 91 s (bands at 94 k-points) on 16 vCPUs (Intel Xeon), summing to 2.8 min.", "Our DFT code, PBEsol+U DFPT permittivity and Born charges with their ground state (18 atoms, 90 k-points, further k-points of its own for the field's response, spin-polarised): 60 s on 16 vCPUs (Intel Xeon).", "phonopy, phonon spectrum and thermal properties from given force constants (9 atoms): 4 s on 4 vCPUs (Intel Xeon).", "phonopy, phonon density of states from given force constants (9 atoms): 3 s on 4 vCPUs (Intel Xeon).", "phonopy, phonon dispersion from given force constants (9 atoms): 2 s on 4 vCPUs (Intel Xeon).", "Together these used 26 vCPU-hours."]}}